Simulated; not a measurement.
{"what": "Modifying a surface, as before an etch: added O, on bare Au(100)", "coverage": "4 O atoms in the cell, which is 3.0 per nm², or 1/4 for each (1×1) cell of the unreconstructed face", "series": "The coverage changes, through 1, 4, 8, 12, 16, 24 and 32 in the cell.", "method": "Plane-wave PAW DFT in our DFT code, with a smooth cutoff centred on 570 eV, a Γ-centred 3×3 mesh, a dipole correction, and Gaussian smearing of 0.2 eV, extrapolated to zero. Slabs and gases were relaxed in r²SCAN+rVV10. RPBE and rev-vdW-DF2 are single points on the r²SCAN+rVV10 structures and lattice, and of those only rev-vdW-DF2 has dispersion. The cell keeps the untreated lattice, so a modified layer can be strained. Energies have no zero-point, thermal or spin–orbit terms, and none is a barrier. Each slab's energy had a search for lower electronic states, spin-polarised ones included. Each gas is the lowest of a few shapes, in each functional's own lowest spin, which needn't be the measured ground state.", "starting_surface": "Au₈₀, over 134.5 Å². The slab was cut from the bulk crystal, with 5 atomic layers. The lowest 2 are held at the bulk's places. It lacks any reconstruction that needs a larger cell or another number of atoms, which the real clean face can have.", "search": "Basin hopping with short anneals, on the learned potentials PET-MAD-XS and PET-MAD-S (1.6), which have no spin, tried 6,889 structures, with the added atoms on the surface, in its bonds and beneath it. From the lowest, 200 more were tried on another learned potential. The lowest structures on like materials, at a lower coverage (repeated at other sites) and with other added elements were also tried here, first on a learned potential. The surface's own atoms could move, but none was added or lost. A structure didn't count if a molecule had come off, if two like added atoms had bonded, if one lay among the held atoms, or if it stood over 6 Å above the starting top. DFT calculated 18 of them and relaxed 2, with PET-MAD-S choosing the optimiser's steps. DFT ranked them without spin, apart from the few that had a search for lower states. The lowest in this cell needn't be the real surface's form, nor one that it can reach.", "known_errors": "This kind's check against measurements passed for structures, and missed for energies and levels. In r²SCAN+rVV10, 25 bond lengths of adatoms on metals, Si and Ge were off by a mean 1.3% (0.03 Å), and the commonest site was right in all 30 layers, though for I on Ni(100) the lowest structure was a rebuilt one, and not the measured overlayer. It overbound H, O, Cl and I on metals by a mean 12% of the bond to the free atom (0.41 eV in 14 cases, against a mark of 8%), and by 28% in the four with a halogen. On those 14, rev-vdW-DF2 erred by 12% and RPBE by 5%. They take the lowest calculated coverage, which can be below the measured one. In r²SCAN+rVV10, eight changes of a work function, ionisation energy or electron affinity were off by a mean 38% (0.51 eV, against a mark of 25%), and 11 of 12 measured signs were right. The largest error was 87% (2.6 eV), for O on diamond, where the search found a rebuilt layer that the real surface needn't have. Against nine measured enthalpies of reactions among main-group gases, the bare electronic energies were off by a mean 2% (0.16 eV) in r²SCAN+rVV10, 8% in RPBE, 5% in rev-vdW-DF2 and 2% in HSE06. Against four of tungsten's fluorides, which also lack spin–orbit coupling, r²SCAN+rVV10 overbound by a mean 7% (0.9 eV). Removal energies haven't been checked against measurements, and aren't etch rates. They can jump by several eV between coverages, with how well the hole heals. Of about 1,600 whose remaining atoms another calculation also reached, a fifth were over 10% lower with the rest in its lowest known form. RPBE's removal energies can be far below the others'. In one test each on Si, TiN and HfO₂, relaxing the slabs in RPBE at its own volume raised them by 1, 5 and 19% (up to 0.65 eV), which closed under a fifth of that difference. A second search, twice as hard and from another seed, ended over 0.05 eV a cell above or below the first in 3 of 78 plain overlayers, and in 33 of 76 rebuilt layers. Those 33 differed by a median 3% of the mean reaction energy (0.04 eV), and four by over 10%. On the same structures and one k-point, VASP differed from our DFT code by a mean 0.7% in both 173 reaction energies (0.01 eV) and 100 removal energies (0.03 eV). Lower structures can still have been missed. A rebuilt layer's shift of levels depends on the structure that its search ended in, which all the methods share. In 76 such layers a second search moved it by a mean 22% (0.24 eV) in r²SCAN+rVV10, and by up to 2 eV, with a change of sign. It moved 78 plain overlayers' shifts by a mean 4%, and seven of those by 0.05 to 0.5 eV.", "lowest_structure_in_r²SCAN+rVV10": "Back bonds broken in the cell: 12. Added atoms that lie beneath a neighbour: 0. Atoms other than H, N, O, S and halogens that lie over 1.2 Å from the starting places that they best match: 4 Au (up to 1.2 Å).", "reaction_energies_eV (negative is downhill)": [{"reaction": "1/2 O₂(g) → O(surface)", "mean_from_the_starting_surface": {"r²SCAN+rVV10": -0.47, "RPBE": -0.03, "rev-vdW-DF2": -0.43}, "methods_on_its_sign": "too near zero to tell", "mean_from_1_to_4_in_the_cell": {"r²SCAN+rVV10": -0.63, "RPBE": -0.18, "rev-vdW-DF2": -0.57}}, {"reaction": "O(g) → O(surface)", "mean_from_the_starting_surface": {"r²SCAN+rVV10": -3.31, "RPBE": -2.92, "rev-vdW-DF2": -3.51}, "methods_on_its_sign": "they agree"}, {"reaction": "H₂O(g) → O(surface) + H₂(g)", "mean_from_the_starting_surface": {"r²SCAN+rVV10": 2.01, "RPBE": 2.34, "rev-vdW-DF2": 2.0}, "methods_on_its_sign": "they agree"}], "taking_off_an_atom": {"about": "The energy to take one atom of the surface into the gas, alone or with ligands from within 5 Å. PET-MAD-S ranked up to 12 unlike atoms that have enough within that reach, mostly with only their own and the nearest others, and DFT relaxed what the easiest of those left behind. That had no further search, so each value is an upper bound on its reaction's energy in this cell. A lone atom was taken from a modified site. Bonds and moves are net changes, since a like atom can drop into the hole. Only these products were tried.", "from_this_surface": [{"leaves_as": "Au(g)", "its_unpaired_electrons_in_r²SCAN+rVV10": 1, "energy_eV": {"r²SCAN+rVV10": 4.19, "RPBE": 2.67, "rev-vdW-DF2": 3.71}, "methods_on_the_sign": "they agree", "bonds_cut": {"Au–Au": 7, "Au–O": 1}, "net_bonds_gained_by_the_rest": {"Au–O": 1}, "atoms_tried": 2, "largest_move_of_the_rest_Å": 0.95}, {"leaves_as": "AuO(g)", "its_unpaired_electrons_in_r²SCAN+rVV10": 1, "energy_eV": {"r²SCAN+rVV10": 5.21, "RPBE": 3.43, "rev-vdW-DF2": 4.74}, "methods_on_the_sign": "they agree", "bonds_cut": {"Au–Au": 7, "Au–O": 2}, "net_bonds_gained_by_the_rest": {"Au–Au": 6}, "its_ligands": "It had 1 of its 1 ligand already.", "atoms_tried": 5, "largest_move_of_the_rest_Å": 1.14}], "from_the_starting_surface": [{"leaves_as": "Au(g)", "its_unpaired_electrons_in_r²SCAN+rVV10": 1, "energy_eV": {"r²SCAN+rVV10": 4.23, "RPBE": 2.85, "rev-vdW-DF2": 3.81}, "methods_on_the_sign": "they agree", "bonds_cut": {"Au–Au": 8}, "atoms_tried": 1, "largest_move_of_the_rest_Å": 0.12}]}, "the_modified_layer": {"about": "All in r²SCAN+rVV10, as means over each group. For the surface's own atoms, two numbers are the values before and after the modification. Bonds are judged by distance. A back bond joins two of the starting surface's atoms, other than H and terminal groups, and counts as broken once it's 25% longer or another atom has gone into it. ICOHP (more negative for a stronger covalent bond, and not a bond energy) and the bond order ICOBI come from our DFT code's own, still provisional projection, and compare only between bonds of the same elements. Bader's charges are left out where their basins are in doubt. Löwdin's depend on the projection, and show only trends.", "added_atoms": [{"atoms": "4 O, bonded to 3 Au", "height_over_those_Å": 0.49, "Bader_charge_e": -0.85, "Löwdin_charge_e": -0.86, "O–Au": {"length_Å": 2.06, "range_Å": [2.01, 2.16], "ICOHP_eV": -2.82, "ICOBI": 0.39}}], "lowest_and_highest_added_atom_over_the_starting_top_Å": [1.05, 1.05], "mean_distance_to_the_nearest_like_added_atom_Å": {"O": 4.0}, "the_surface's_atoms": [{"atoms": "4 Au, bonded to 1 O of the added atoms", "rise_Å": -0.04, "Bader_charge_e": [-0.04, 0.19], "change_of_Löwdin_charge_e": 0.25, "back_bonds_an_atom": {"before": 8.0, "kept": 7.0, "broken": 1.0}, "kept_back_bonds": {"to": "Au", "length_Å": [2.89, 2.882], "ICOHP_eV": [-0.69, -0.74], "ICOBI": [0.112, 0.119]}}, {"atoms": "4 Au, bonded to 2 O of the added atoms", "rise_Å": 0.86, "Bader_charge_e": [-0.04, 0.51], "change_of_Löwdin_charge_e": 0.51, "back_bonds_an_atom": {"before": 8.0, "kept": 5.0, "broken": 3.0}, "kept_back_bonds": {"to": "Au", "length_Å": [2.892, 3.037], "ICOHP_eV": [-0.74, -0.42], "ICOBI": [0.121, 0.066]}}], "broken_back_bonds_in_the_cell": 12}, "levels_eV": {"work_function_before_and_after": {"r²SCAN+rVV10": [5.12, 5.4], "RPBE": [4.85, 5.1], "rev-vdW-DF2": [5.31, 5.55]}, "its_change": {"r²SCAN+rVV10": 0.28, "RPBE": 0.25, "rev-vdW-DF2": 0.24}}, "other_structures": {"others_that_r²SCAN+rVV10_relaxed_to_within_0.01_to_0.2_eV_a_cell": 0, "some_with_other_sites_or_bonds (which needn't be the next lowest)": [{"r²SCAN+rVV10_energy_above_this_one_eV_a_cell": 1.89, "added_atoms": "4 O bonded to 4 Au. Broken bonds of the surface's own: 0."}]}, "structure": {"about": "Relaxed in r²SCAN+rVV10, in Cartesian Å, and without its 48 deepest atoms.", "cell": [[11.597, 0.0, 0.0], [0.0, 11.597, 0.0], [0.0, 0.0, 28.0]], "added": ["O 0.32 4.06 11.23", "O 4.06 5.48 11.23", "O 5.48 1.74 11.23", "O 1.74 0.32 11.23"], "others": ["Au 2.14 4.88 11.04", "Au 4.88 3.66 11.04", "Au 0.92 2.14 11.04", "Au 3.65 0.92 11.04", "Au 10.09 4.40 10.15", "Au 7.31 1.40 10.15", "Au 1.40 10.09 10.15", "Au 4.40 7.31 10.15", "Au 1.41 7.34 10.11", "Au 7.34 4.39 10.11", "Au 10.06 1.41 10.11", "Au 4.39 10.06 10.11", "Au 7.30 7.25 10.11", "Au 10.14 7.30 10.11", "Au 7.25 10.10 10.11", "Au 10.10 10.14 10.11", "Au 2.90 2.90 8.36", "Au 0.10 2.88 8.20", "Au 2.88 5.70 8.20", "Au 5.70 2.92 8.20", "Au 2.92 0.10 8.20", "Au 0.05 5.75 8.14", "Au 5.75 5.75 8.14", "Au 5.75 0.05 8.14", "Au 0.05 0.05 8.14", "Au 8.70 2.90 8.11", "Au 2.90 8.70 8.11", "Au 5.79 8.67 8.10", "Au 8.72 5.79 8.10", "Au 8.67 0.01 8.10", "Au 0.01 8.72 8.10", "Au 8.70 8.70 8.06"]}, "run_times": ["r²SCAN+rVV10 relaxation of the starting surface in our DFT code, with other functionals' single points (80 atoms): 1,830 s on 16 vCPUs (AMD EPYC).", "r²SCAN+rVV10 relaxations of a gas in our DFT code, with other functionals' single points, 6 runs (1 to 3 atoms): 29 to 971 s each on 8 vCPUs (AMD EPYC, Intel Xeon).", "relaxations with the treatment undone, on the learned potential PET-MAD-S (1.6): 31 s on 32 vCPUs (AMD EPYC 9755).", "r²SCAN+rVV10 relaxations of the surfaces that products leave behind, in our DFT code, with other functionals' single points, 2 runs (79 to 82 atoms): 999 to 2,413 s each on 32 vCPUs (AMD EPYC).", "basin hopping on the learned potentials PET-MAD-XS and PET-MAD-S (1.6), 2 runs (84 atoms): 759 to 904 s each on 16 vCPUs (AMD EPYC, Intel Xeon).", "random changes to structures, with no calculation: 6 s on 4 vCPUs (Intel Xeon).", "relaxations with a learned potential, and not DFT, 4 runs (84 atoms): 1 to 24 s each on one shared H100.", "r²SCAN+rVV10 relaxations of a coverage's candidates in our DFT code, with other functionals' single points (84 atoms): 4,599 s on 32 vCPUs (AMD EPYC 9755)."]}